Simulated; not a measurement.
{"formula": "CsMgI3", "space_group": "P6_3/mmc", "property": "orbital make-up of the electronic states", "method": {"name": "r²SCAN+rVV10, with Löwdin's projections of the states", "program": "our DFT code", "known_error": "In our tests on 61 crystals, our DFT code and VASP agreed within 0.05 eV on a centre and 1 point on a share nine times in ten, but another choice of orbitals often changes a share by 10 to 60% of itself, and typically moves a centre by 0.1 eV, or by 0.3 for an early metal's d and 0.7 for a metal's p."}, "notes": ["Our DFT code projects the states on free atoms' orbitals, made orthogonal by Löwdin's method, and our own script averages over energy, so counts and shares are approximate.", "A shell's centre is the mean energy of the middle 80% of its filled states, over all its element's atoms, and its marks are the means around their 10% and 90% points. Its count includes its share of the bonds, so a formally empty shell has one too.", "Energies are from the valence-band top, and states are counted down to −17 eV. A shell may have gaps between its marks, so its centre is a mean and needn't be a level. Weight in a distant band can pull a mark far out, and the centre too.", "The shares of the highest filled and the lowest empty state are means over any states that are degenerate with them. Those within 0.3 eV can differ, since a flatter band nearby can outweigh that state.", "The empty d shell of Cs isn't projected on, so the other atoms' shares take in part of that weight.", "These states are calculated without spin–orbit coupling, which would split Cs 5p and I 5p.", "The remaining notes are on the crystal's structure and ground state.", "The gap of a halide in r²SCAN+rVV10 is typically 25 to 35% too narrow, by our tests."], "caution": "Some of these results are doubtful; see the notes after them.", "values": {"filled_shells": {"Cs 5p": {"electrons_per_atom": 6.0, "centre_eV": -7.61, "lower_mark_eV": -7.6, "upper_mark_eV": -7.6}, "I 5p": {"electrons_per_atom": 5.7, "centre_eV": -1.46, "lower_mark_eV": -3.0, "upper_mark_eV": -0.4}}, "shares_within_0.3_eV_of_the_valence_band_top_percent": {"I 5p": 99, "the rest": 1}, "shares_within_0.3_eV_of_the_conduction_band_bottom_percent": {"I 5p": 13, "the rest": 87}, "shares_of_the_highest_filled_state_percent": {"I 5p": 100}, "shares_of_the_lowest_empty_state_percent": {"I 5p": 10, "the rest": 90}}, "structure": {"cell": {"a": 8.164, "c": 6.942}, "sites": [["Cs", "2c", "1/3", "2/3", 0.25], ["Mg", "2a", 0, 0, 0], ["I", "6h", 0.8347, 0.6694, 0.25]], "relaxed_in": "r²SCAN+rVV10", "starting_structure": "a calculated one from the Materials Project"}, "ground_state": {"method": "r²SCAN+rVV10", "program": "our DFT code", "energy_above_hull_meV_per_atom": 0, "magnetic_order": "none"}, "notes_on_the_results": {"notes": ["The highest energy at which Cs 5p holds most of the states is −7.51 eV, and the next band begins 3.50 eV above that.", "The rest of the states lies in shells that aren't named, such as most elements' outer s, or in no orbital, as between the atoms. At the conduction-band bottom it is so large that the named shells are a poor description. Most metals' empty p shells aren't projected on, so their neighbours' counts and shares take in part of that weight.", "The remaining notes are on the crystal's structure and ground state.", "Learned potentials relaxed some other structures of this formula and put them higher, and DFT didn't calculate them, so one may still be lower."]}, "run_times": {"this_property": ["Our DFT code, r²SCAN+rVV10 single point with density of states (10 atoms, 4×4×4 k-mesh, 8×8×8 k-mesh for the density of states): 18 s on 16 vCPUs (AMD EPYC)."]}}